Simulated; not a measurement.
{"formula": "Fe2Ga", "space_group": "P-62m", "property": "optical response and colour of a metal", "method": {"name": "r²SCAN", "program": "dft", "known_error": "In our tests on 21 metals, its reflectance near 633 nm missed the measured one by 4 percentage points in the median, but by 19 to 28 in copper, TiN and AuAl₂, and in an earlier test by 38 in VN."}, "notes": ["The spectrum is that of independent particles, without local fields or spin–orbit coupling. The free electrons' damping isn't calculated, but taken as 0.1 eV. The transitions between bands are smeared by 0.1 eV, and their lifetimes, which would smooth peaks and dips, are left out.", "A reflectance is a flat surface's at normal incidence, and the colour is that of its mirror reflection in daylight. They and ε are means over polarisations. The film is free-standing and has that mean ε, and the sunlight is AM1.5G. The sphere is far smaller than the wavelength, and a value for a range is a mean over photon energy.", "These are the figures of the magnetic order that is given, and can change much with that order. The plasma energy and colour can be far off if the moments are false.", "The lowest plasmon is taken as the first energy at which ε₁ rises through zero with an ε₂ under 2, or under 5 if that zero is sharp. The strongest peak of energy loss can lie far higher. Over 8 eV ε₁ often grazes zero, so the plasmon can be many eV wide, and another zero could have counted. Its energy hasn't been tested against measurement.", "The remaining notes are on the crystal's structure and ground state.", "r²SCAN puts the magnetic metals Cr, Fe and Co too low in energy beside many of their compounds, so one that has been made can seem unstable, most of all where that element is among its competing phases.", "r²SCAN can give a metal moments that are too large, or that the real one lacks, and can choose the wrong order."], "structure": {"cell": {"a": 7.151, "c": 2.553}, "sites": [["Fe", "3f", 0.358, 0, 0], ["Fe", "3g", 0.6933, 0, 0.5], ["Ga", "1a", 0, 0, 0], ["Ga", "2d", "1/3", "2/3", 0.5]], "relaxed_in": "r²SCAN", "starting_structure": "a calculated one from the Alexandria database"}, "values": {"unscreened_plasma_energy_of_free_electrons_eV": 5.64, "least_unscreened_plasma_energy_over_polarisations_eV": 5.19, "polarisation_of_plasmon_and_onset": "across c", "lowest_plasmon_eV": 16.17, "interband_onset_eV": null, "reflectance_percent": {"450 nm": 53, "550 nm": 54, "633 nm": 56, "650 nm": 57}, "permittivity_at_633_nm": {"ε1": -3.0, "ε2": 18}, "interband_ε2": {"0.5 eV": 59, "0.75 eV": 34, "1 eV": 29, "1.25 eV": 22, "1.5 eV": 20, "2 eV": 17, "3 eV": 13, "5 eV": 6.9}, "plasmonic_quality_−ε1/ε2_at_633_nm": 0.17, "colour_CIELAB": {"L*": 78, "a*": 1, "b*": 2, "C*": 2}, "sunlight_absorbed_by_an_opaque_piece_percent": 37, "daylight_through_a_10_nm_film_percent": 25, "width_of_hyperbolic_range_eV": 0.0, "absorption_of_a_small_sphere_in_water_um2_per_um3": {"400 to 700 nm": 17, "700 to 1350 nm": 5.5}, "mean_interband_ε2_from_800_to_2500_nm": 30}, "ground_state": {"method": "r²SCAN", "program": "dft", "energy_above_hull_meV_per_atom": 69, "magnetic_order": "ferromagnetic"}, "notes_on_the_results": {"notes": ["The free electrons' plasma energy is 5.64 eV (5.9 across c and 5.2 along c). The plasmon is given for light polarised across c, where the crystal conducts best. That polarisation's ε₁ first rises through zero at 5.48 eV, but with an ε₂ of 6.2 that is too damped to count as a plasmon. The lowest zero that is sharp, or has little loss, is the plasmon at 16.17 eV.", "Up to 8 eV, the mean ε₂ of the transitions between bands has local peaks of 9.0 at 6.2 eV and 8.4 at 7.6 eV. For light polarised across c, the ε₂ of the transitions between bands is already over 1 at 0.3 eV, the lowest energy that is looked at, so no onset is given. A clear window, in which it stays under 1 just above the plasmon, is looked for only where the plasmon lies under 5 eV.", "At 633 nm, by axis, ε is −4.8 + 15i across c and 0.51 + 24i along c.", "The absorption of a small sphere of it in water has no strong, clear peak between 0.5 and 5 eV, but rises to 61 μm² per μm³ by 5 eV. The sphere's plasmon needs ε₁ near −3.5 and a small ε₂.", "From 4.67 eV to 5.47 eV, ε₁ is negative for one polarisation and positive for another, and that is the widest of several such stretches. But to count as hyperbolic it has to be larger in size than ε₂ in both, and no such range is 0.05 eV wide. Within that stretch it comes nearest at 4.87 eV, where ε is −1.0 + 6.9i across c and 1.0 + 6.7i along c.", "The remaining notes are on the crystal's structure and ground state.", "Another structure of this formula, one from Alexandria in space group Pnma, lies 43 meV per atom below the crystal."]}, "run_times": {"this_property": ["r²SCAN single point with independent-particle optics (9 atoms, 931 k-points, 67 empty bands, spin-polarised): 66 min on 4 vCPUs (AMD EPYC)."]}}